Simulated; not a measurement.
{"material": "amorphous Fe₇₈B₁₂W₁₀", "nominal_atomic_percent": {"B": 12.0, "Fe": 78.0, "W": 10.0}, "how_its_cells_were_made": "The learned potential PET-OMat-S 1.0 cooled 4 melts of about 100 atoms (starting temperature 3700 to 4200 K) at 100 to 110 K/ps, with its pressure corrected to DFT's, to 45% of their starting temperature, and then to 300 K in a few ps. VASP, in r²SCAN at one k-point, with collinear spin from a ferromagnetic start, then relaxed each glass's atoms and volume at 0 K. So fast a quench leaves more disorder than a real glass has, and the composition may really crystallise or unmix.", "cell": "Number 4 of 4. One cell's values scatter about the glass's.", "atoms_in_the_cell": {"B": 12, "Fe": 78, "W": 10}, "structure": {"method": "A learned potential's quench, relaxed in r²SCAN by VASP.", "cubic_cell_side_angstrom": 10.5, "positions_angstrom": {"B": [[0.9, 0.43, 3.29], [0.27, 5.94, 3.8], [4.32, 10.1, 1.63], [7.19, 9.91, 1.35], [7.69, 6.93, 3.09], [6.1, 6.6, 0.69], [9.78, 8.61, 6.11], [7.64, 10.34, 7.53], [6.89, 3.47, 0.85], [9.62, 2.07, 0.13], [4.17, 2.87, 9.63], [0.4, 0.97, 7.12]], "Fe": [[6.77, 1.17, 4.48], [1.17, 8.52, 9.17], [6.09, 5.7, 7.45], [3.91, 5.76, 8.45], [0.61, 3.66, 0.07], [3.55, 7.67, 4.79], [8.64, 3.19, 4.84], [0.04, 0.87, 5.07], [9.13, 3.44, 1.73], [2.09, 2.09, 4.18], [4.12, 6.65, 0.45], [10.5, 0.17, 10.35], [7.52, 3.58, 7.82], [2.34, 1.11, 6.37], [2.49, 7.56, 7.19], [0.89, 7.3, 5.36], [9.86, 5.77, 0.09], [5.9, 4.77, 9.88], [6.98, 3.12, 2.9], [0.91, 5.24, 1.91], [4.51, 0.67, 10.38], [8.8, 1.65, 6.73], [5.53, 8.87, 0.7], [2.56, 9.93, 0.36], [3.38, 3.24, 6.06], [7.69, 5.43, 1.35], [8.93, 7.26, 4.81], [2.44, 1.95, 0.1], [0.49, 1.69, 1.76], [8.96, 1.19, 3.28], [6.46, 7.49, 4.99], [3.74, 9.7, 6.57], [8.38, 10.0, 5.46], [3.18, 4.51, 0.18], [2.13, 4.86, 4.44], [9.75, 7.34, 2.3], [1.91, 5.33, 6.85], [4.04, 1.39, 8.1], [6.3, 1.47, 7.0], [6.26, 3.42, 5.63], [1.56, 5.89, 9.27], [9.73, 8.17, 10.32], [5.41, 4.88, 1.83], [9.19, 9.88, 1.65], [10.07, 4.51, 8.14], [8.24, 1.31, 9.05], [5.86, 0.76, 2.29], [10.49, 2.18, 8.74], [7.69, 7.85, 1.13], [6.18, 2.26, 9.56], [0.23, 3.5, 3.6], [8.93, 5.18, 3.43], [4.96, 7.7, 7.0], [10.22, 9.25, 4.0], [5.55, 7.19, 2.71], [10.33, 5.18, 5.59], [7.73, 9.6, 9.84], [3.4, 8.42, 2.18], [7.77, 1.44, 0.94], [1.66, 7.28, 0.76], [0.99, 9.4, 1.91], [6.62, 5.25, 4.04], [4.36, 1.11, 5.03], [2.5, 3.41, 2.16], [3.39, 5.86, 2.64], [6.06, 9.71, 5.88], [2.31, 9.77, 4.33], [1.19, 9.45, 6.49], [4.96, 3.6, 7.77], [8.44, 3.67, 9.97], [8.06, 6.0, 9.0], [6.02, 7.36, 9.28], [7.46, 9.11, 3.34], [3.08, 0.87, 2.46], [1.6, 7.37, 3.19], [4.88, 2.72, 1.14], [1.86, 0.36, 8.67], [4.89, 9.54, 3.72]], "W": [[2.24, 3.38, 8.46], [7.69, 8.06, 7.31], [0.71, 3.04, 6.23], [5.67, 9.89, 8.49], [3.62, 8.33, 9.24], [4.5, 5.46, 5.51], [9.75, 9.83, 8.04], [8.1, 5.43, 6.24], [4.51, 3.27, 3.71], [10.21, 7.02, 7.62]]}}, "density": {"method": "The volume that VASP's r²SCAN gave after the learned potential's quench.", "known_error": "Against 31 measured amorphous metals it was 3% high on average, and its root-mean-square error in a change was 9%.", "g_per_cm3": 9.07}}